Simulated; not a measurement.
{"formula": "Ti4Rh7Si6", "space_group": "Im-3m", "property": "electric field gradients and quadrupole couplings", "method": {"name": "r²SCAN", "program": "dft", "known_error": "In our tests on 74 crystals, 83 quadrupole couplings of various elements lay typically 10% from the measured ones, and within 25% four times in five, though small ones can be far off."}, "notes": ["The gradients are for atoms at rest. Vzz is the tensor's principal value of largest size. A coupling is the size of eQVzz/h, for the isotope's tabulated quadrupole moment Q (Stone, IAEA, INDC(NDS)-0833, 2021). A site's number counts its element's sites in the structure's order."], "caution": "Some of these results are doubtful; see the notes after them.", "structure": {"cell": {"a": 7.834}, "sites": [["Ti", "8c", 0.25, 0.25, 0.25], ["Rh", "2a", 0, 0, 0], ["Rh", "12d", 0.25, 0, 0.5], ["Si", "12e", 0.3159, 0, 0]], "relaxed_in": "r²SCAN", "starting_structure": "a calculated one from the Alexandria database"}, "values": {"sites": {"Ti": {"Vzz_1e21_V_per_m2": 9.03, "asymmetry": 0.0, "Vzz_axis": "along ⟨111⟩", "isotope": "49Ti", "quadrupole_coupling_size_MHz": 53.9, "highest_NQR_line_MHz": 11.6}, "Rh1": {"Vzz_1e21_V_per_m2": 0.0}, "Rh2": {"Vzz_1e21_V_per_m2": 0.25, "asymmetry": 0.0}, "Si": {"Vzz_1e21_V_per_m2": 0.73, "asymmetry": 0.0}}}, "ground_state": {"method": "r²SCAN", "program": "dft", "energy_above_hull_meV_per_atom": 47, "magnetic_order": "none"}, "notes_on_the_results": {"notes": ["Among the atoms of Ti, Vzz lies along 4 different directions.", "At Rh2 and Si, a coarser mesh of k-points may change the gradient by up to a quarter, or by 0.04 × 10²¹ V/m² where it is small."]}, "run_times": {"this_property": ["r²SCAN single point with electric field gradients (17 atoms, 10×10×10 k-mesh): 6 s on 16 vCPUs (AMD EPYC).", "r²SCAN single point with electric field gradients (17 atoms, 8×8×8 k-mesh): 12 s on 4 vCPUs (AMD EPYC).", "Together these used 2.4 vCPU-minutes."]}}